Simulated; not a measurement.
{"material": "Pt(111) on SiO₂(001) (α-cristobalite structure)", "family": "metal films on oxides and halides", "design": {"metal": "Pt(111)", "substrate": "cristobalite-SiO2(001)"}, "interface": "Pt(111) on SiO₂(001) (α-cristobalite structure)", "metal_structure": "fcc", "model": "A clean film on a clean face, at 0 K. It is strained to a common cell with at least six of its atoms to a layer, and never to a smaller one or a multiple of that, even where the two lattices match, so it usually meets the face at many different sites. The work of adhesion is the work to part them, or twice the metal's surface energy if that is less. The contact angle follows from it by the Young–Dupré equation.", "method": "r²SCAN+rVV10 with PAW at 450 eV, in the DFT code. The learned potential PET-MAD searched for the face's reconstruction and the film's placing, and DFT relaxed the lowest that it found, with the ceramic's lower half held and the film's outer layers rigid. There is no dipole correction. The ceramic's surface energy is that of the lowest reconstruction that PET-MAD found in short searches of the face's smallest cell and of larger ones, by r²SCAN+rVV10, with its own PAW datasets and a smooth cutoff centred on 540 eV. It was relaxed on the slab's top, and the underside's share was taken off, so that the value is for a slab with it on both faces. A longer search might lower it. The metal's surface energy is for the film's own strain, by r²SCAN+rVV10, with its own PAW datasets and a smooth cutoff centred on 570 eV. The crystal was strained in the plane as the film is, and its planes' spacing was relaxed. A slab of eight such planes, with one cell in the plane and so no room to reconstruct, was relaxed along its normal, and counted from that crystal. Left free, its planes had moved sideways by under 0.5 Å. With no strain that method gives 2.08 J/m², against 2.10 at 450 eV in the DFT code. Each material's crystal, the ceramic's surface energy and an insulator's band edges were calculated once beforehand, and aren't among this design's timed runs. The crystals and edges are from the DFT code.", "check_against_measurements": {"summary": "The work of adhesion was compared with published wetting, mostly read at second hand (Harding 1970, Ogino 1973, Li 1992, Gladkikh 2015, and others). Nearly all is of liquid drops, whose works were divided by 0.78, the median ratio of the liquids' measured tensions to the calculated surface energies. On 46 pairs, changes were 0.73 J/m² off, against 0.84 for predicting none, but changes of substrate alone were no better than predicting none, and Fe, Co and Ni on silica came out about 1 J/m² too low. So the least change is supported only for a change of metal. A single contact angle, fitted to all pairs, does better, at 0.60. Pairs that reacted in the laboratory were left out, though some are allowed here, such as Ti on MgO. The angle was not scored, and the height and the barrier are unchecked. Three pairs that were found later, on Y₂O₃ and BaTiO₃, were missed by 0.4 to 0.6 J/m², and leave those figures nearly as they are. Only 16 of the listed crystals were compared, so the rest are unchecked, as are films of Sb, Bi and compounds.", "properties": {"work of adhesion": {"bar": "missed, with an error in a change of 0.73 J/m² where at most 0.45 was allowed, and 73% of signs right where 80% were needed", "least_change_taken_as_resolved": "0.8 J/m²"}}, "failed": {"a work of adhesion's change between two substrates": "an error in a change of 0.68 J/m², against a bar of 0.45 and 0.60 for predicting no change"}}, "caution": "Some of these results are doubtful; see the notes after them.", "work_of_adhesion_J_per_m2": null, "work_to_part_J_per_m2": null, "work_to_part_before_sides_relax_J_per_m2": null, "work_to_part_by_PET_MAD_J_per_m2": null, "given_back_as_sides_relax_J_per_m2": null, "contact_angle_degrees": null, "metal_surface_energy_J_per_m2": 2.32, "ceramic_surface_energy_mean_of_both_faces_J_per_m2": 0.92, "first_layer_above_highest_ceramic_atom_angstrom": 1.66, "first_layer_to_nearest_ceramic_atom": {"Pt–O": {"least_angstrom": 2.01, "mean_angstrom": 2.67, "film_atoms": 10, "film_atoms_near_the_least": 4, "near_means_within_angstrom": 0.35}, "Pt–Si": {"least_angstrom": 2.27, "mean_angstrom": 2.95, "film_atoms": 10, "film_atoms_near_the_least": 3, "near_means_within_angstrom": 0.35}}, "in_the_top_angstrom_of_a_cell_of_the_bare_face": "2 O and 1 Si, for the reconstruction under the film", "area_angstrom2": 71.9, "film_principal_strains": [0.0585, 0.0185], "angle_as_laid_between_film_shortest_in_plane_bond_and_face_shortest_repeat_degrees": 0.0, "k_mesh": [5, 2, 1], "electron_barrier_with_HSE06_edges_eV": 4.14, "ceramic_HSE06_gap_on_its_mesh_eV": 7.63, "barrier_range_over_the_middle_atoms_eV": 0.33, "barrier_definition": "The bulk's HSE06 conduction edge, lined up on the electrostatic potential at the slab's middle atoms, less the slab's r²SCAN+rVV10 Fermi level. The range is the span of those atoms' line-ups. That span is between single sites of a thin, relaxed slab, and isn't the mean's error. In 173 test designs the innermost atoms alone moved the mean by at most about 0.25 eV.", "bulk_HSE06_and_r2SCAN_edges_seconds_on_16_CPUs": 22, "crystals": ["SiO₂ is indexed in P41212, with a = 4.897 Å, c = 6.746 Å, as DFT relaxed it. It started from the Crystallography Open Database's entry 9009686, which PET-MAD relaxed first."], "structure_relaxed_by_PET_MAD": {"cell_angstrom": [[4.897, 0.0, 0.0], [0.0, 14.691, 0.0], [0.0, 0.0, 32.218]], "elements": ["O", "O", "O", "Si", "Si", "Si", "O", "O", "O", "O", "O", "O", "Si", "Si", "Si", "O", "O", "O", "O", "O", "O", "Si", "Si", "Si", "O", "O", "O", "O", "O", "O", "Si", "Si", "Si", "O", "O", "O", "O", "O", "O", "Si", "Si", "Si", "O", "O", "O", "O", "O", "O", "Si", "Si", "Si", "O", "O", "O", "O", "O", "O", "Si", "Si", "Si", "O", "O", "O", "O", "O", "O", "Si", "Si", "Si", "O", "O", "O", "Pt", "Pt", "Pt", "Pt", "Pt", "Pt", "Pt", "Pt", "Pt", "Pt", "Pt", "Pt", "Pt", "Pt", "Pt", "Pt", "Pt", "Pt", "Pt", "Pt", "Pt", "Pt", "Pt", "Pt", "Pt", "Pt", "Pt", "Pt", "Pt", "Pt", "Pt", "Pt", "Pt", "Pt", "Pt", "Pt", "Pt", "Pt", "Pt", "Pt"], "positions_angstrom": [[1.147, 1.602, 5.5], [1.147, 6.499, 5.5], [1.147, 11.396, 5.5], [1.541, 2.886, 6.191], [1.541, 7.783, 6.191], [1.541, 12.68, 6.191], [3.012, 3.51, 6.319], [3.012, 8.407, 6.319], [3.012, 13.304, 6.319], [0.602, 3.776, 7.143], [0.602, 8.673, 7.143], [0.602, 13.57, 7.143], [3.949, 3.969, 7.555], [3.949, 8.866, 7.555], [3.949, 13.763, 7.555], [3.718, 0.605, 7.981], [3.718, 5.502, 7.981], [3.718, 10.399, 7.981], [3.603, 3.058, 8.854], [3.603, 7.955, 8.854], [3.603, 12.852, 8.854], [3.369, 1.516, 9.265], [3.369, 6.412, 9.265], [3.369, 11.31, 9.265], [1.819, 1.313, 9.672], [1.819, 6.21, 9.672], [1.819, 11.106, 9.672], [4.269, 1.137, 10.552], [4.269, 6.034, 10.552], [4.269, 10.931, 10.552], [0.919, 0.921, 10.955], [0.919, 5.818, 10.955], [0.919, 10.715, 10.955], [1.147, 4.272, 11.356], [1.147, 9.169, 11.356], [1.147, 14.066, 11.356], [1.283, 1.826, 12.242], [1.251, 6.734, 12.244], [1.223, 11.622, 12.254], [1.502, 3.373, 12.647], [1.514, 8.274, 12.668], [1.442, 13.166, 12.668], [3.044, 3.612, 13.047], [3.038, 8.354, 13.205], [2.981, 13.325, 13.106], [0.587, 3.752, 13.92], [0.6, 8.768, 13.896], [0.515, 13.596, 13.922], [3.939, 3.942, 14.346], [3.987, 8.765, 14.456], [3.869, 13.707, 14.394], [3.491, 0.518, 14.844], [3.656, 5.442, 14.861], [3.537, 10.233, 14.943], [3.565, 3.0, 15.59], [4.012, 7.793, 15.753], [3.593, 12.739, 15.65], [3.154, 1.526, 16.057], [3.998, 6.25, 16.223], [3.272, 11.25, 16.165], [1.585, 1.526, 16.454], [2.89, 6.145, 17.392], [1.74, 11.187, 16.674], [4.032, 1.131, 17.361], [5.355, 5.589, 16.835], [4.192, 10.864, 17.436], [0.718, 1.071, 17.756], [1.593, 5.372, 17.979], [0.837, 10.581, 17.878], [2.1, 3.837, 18.374], [1.149, 9.003, 18.095], [1.171, 14.26, 18.132], [8.509, 4.151, 20.016], [5.858, 2.474, 19.628], [8.317, 7.198, 20.152], [5.829, 5.909, 20.106], [8.339, 10.127, 20.156], [5.892, 8.672, 20.091], [8.409, 12.946, 20.147], [5.925, 11.511, 20.021], [8.341, 15.913, 20.115], [5.98, 14.312, 20.141], [5.084, 4.216, 22.178], [7.529, 2.806, 22.238], [5.094, 7.249, 22.324], [7.553, 5.669, 22.283], [5.089, 10.146, 22.33], [7.527, 8.664, 22.311], [5.119, 13.079, 22.323], [7.53, 11.613, 22.333], [5.152, 16.048, 22.217], [7.569, 14.554, 22.311], [6.751, 4.283, 24.452], [4.303, 2.814, 24.452], [6.751, 7.221, 24.452], [4.303, 5.752, 24.452], [6.751, 10.159, 24.452], [4.303, 8.69, 24.452], [6.751, 13.097, 24.452], [4.303, 11.628, 24.452], [6.751, 16.035, 24.452], [4.303, 14.566, 24.452], [8.384, 4.283, 26.718], [5.935, 2.814, 26.718], [8.384, 7.221, 26.718], [5.935, 5.752, 26.718], [8.384, 10.159, 26.718], [5.935, 8.69, 26.718], [8.384, 13.097, 26.718], [5.935, 11.628, 26.718], [8.384, 16.035, 26.718], [5.935, 14.566, 26.718]]}, "structure_relaxed_by_DFT": {"cell_angstrom": [[4.897, 0.0, 0.0], [0.0, 14.691, 0.0], [0.0, 0.0, 32.218]], "elements": ["O", "O", "O", "Si", "Si", "Si", "O", "O", "O", "O", "O", "O", "Si", "Si", "Si", "O", "O", "O", "O", "O", "O", "Si", "Si", "Si", "O", "O", "O", "O", "O", "O", "Si", "Si", "Si", "O", "O", "O", "O", "O", "O", "Si", "Si", "Si", "O", "O", "O", "O", "O", "O", "Si", "Si", "Si", "O", "O", "O", "O", "O", "O", "Si", "Si", "Si", "O", "O", "O", "O", "O", "O", "Si", "Si", "Si", "O", "O", "O", "Pt", "Pt", "Pt", "Pt", "Pt", "Pt", "Pt", "Pt", "Pt", "Pt", "Pt", "Pt", "Pt", "Pt", "Pt", "Pt", "Pt", "Pt", "Pt", "Pt", "Pt", "Pt", "Pt", "Pt", "Pt", "Pt", "Pt", "Pt", "Pt", "Pt", "Pt", "Pt", "Pt", "Pt", "Pt", "Pt", "Pt", "Pt", "Pt", "Pt"], "positions_angstrom": [[1.147, 1.602, 5.5], [1.147, 6.499, 5.5], [1.147, 11.396, 5.5], [1.541, 2.886, 6.191], [1.541, 7.783, 6.191], [1.541, 12.68, 6.191], [3.012, 3.51, 6.319], [3.012, 8.407, 6.319], [3.012, 13.304, 6.319], [0.602, 3.776, 7.143], [0.602, 8.673, 7.143], [0.602, 13.57, 7.143], [3.949, 3.969, 7.555], [3.949, 8.866, 7.555], [3.949, 13.763, 7.555], [3.718, 0.605, 7.981], [3.718, 5.502, 7.981], [3.718, 10.399, 7.981], [3.603, 3.058, 8.854], [3.603, 7.955, 8.854], [3.603, 12.852, 8.854], [3.369, 1.516, 9.265], [3.369, 6.412, 9.265], [3.369, 11.31, 9.265], [1.819, 1.313, 9.672], [1.819, 6.21, 9.672], [1.819, 11.106, 9.672], [4.269, 1.137, 10.552], [4.269, 6.034, 10.552], [4.269, 10.931, 10.552], [0.919, 0.921, 10.955], [0.919, 5.818, 10.955], [0.919, 10.715, 10.955], [1.147, 4.272, 11.356], [1.147, 9.169, 11.356], [1.147, 14.066, 11.356], [1.287, 1.824, 12.241], [1.247, 6.733, 12.245], [1.221, 11.623, 12.254], [1.516, 3.37, 12.641], [1.514, 8.271, 12.667], [1.441, 13.167, 12.669], [3.068, 3.598, 13.018], [3.044, 8.346, 13.191], [2.984, 13.325, 13.098], [0.611, 3.756, 13.919], [0.604, 8.766, 13.898], [0.516, 13.604, 13.924], [3.954, 3.945, 14.321], [3.985, 8.761, 14.448], [3.865, 13.712, 14.391], [3.481, 0.524, 14.834], [3.662, 5.452, 14.813], [3.526, 10.235, 14.913], [3.564, 3.012, 15.565], [3.994, 7.789, 15.744], [3.581, 12.74, 15.64], [3.126, 1.545, 16.032], [4.006, 6.235, 16.19], [3.241, 11.246, 16.137], [1.55, 1.564, 16.404], [2.908, 6.085, 17.359], [1.699, 11.185, 16.617], [3.994, 1.161, 17.346], [5.376, 5.566, 16.769], [4.15, 10.845, 17.409], [0.691, 1.087, 17.706], [1.59, 5.334, 17.944], [0.807, 10.573, 17.832], [2.11, 3.79, 18.323], [1.093, 8.98, 17.992], [1.125, 14.254, 18.009], [8.578, 4.119, 19.951], [5.887, 2.448, 19.576], [8.337, 7.238, 20.105], [5.826, 5.945, 20.033], [8.338, 10.132, 20.086], [5.889, 8.675, 19.991], [8.427, 12.953, 20.097], [5.933, 11.504, 19.957], [8.358, 15.863, 20.046], [5.999, 14.276, 20.016], [5.142, 4.221, 22.085], [7.536, 2.818, 22.126], [5.12, 7.245, 22.24], [7.575, 5.652, 22.148], [5.1, 10.146, 22.229], [7.525, 8.68, 22.221], [5.152, 13.079, 22.221], [7.528, 11.618, 22.239], [5.176, 16.064, 22.118], [7.574, 14.569, 22.213], [6.774, 4.3, 24.319], [4.325, 2.831, 24.319], [6.774, 7.239, 24.319], [4.325, 5.77, 24.319], [6.774, 10.177, 24.319], [4.325, 8.708, 24.319], [6.774, 13.115, 24.319], [4.325, 11.646, 24.319], [6.774, 16.053, 24.319], [4.325, 14.584, 24.319], [8.406, 4.3, 26.585], [5.957, 2.831, 26.585], [8.406, 7.239, 26.585], [5.957, 5.77, 26.585], [8.406, 10.177, 26.585], [5.957, 8.708, 26.585], [8.406, 13.115, 26.585], [5.957, 11.646, 26.585], [8.406, 16.053, 26.585], [5.957, 14.584, 26.585]]}, "notes_on_the_results": {"warnings": ["The ceramic's top, from which the height is taken, is at its highest O, and 0.21 Å above the bare face's. Of the atoms in its outer 1 Å, 2 of 6 O have risen by 0.12 to 0.33 Å, 3 of 3 Si have risen by 0.32 to 0.57 Å and 1 of 6 O has sunk by 0.12 Å. The rest have kept their heights within 0.1 Å.", "The film wasn't laid on the reconstruction whose surface energy is given, but on a costlier one. On the lower one its height, its structure and any barrier could differ a good deal.", "To fit the cell, the film's area is enlarged by over 5%. The metal's surface energy is that strained film's. The comparison with measurements used unstrained ones, so it doesn't test this one."], "why_null": "Values of work_of_adhesion_J_per_m2, work_to_part_J_per_m2, work_to_part_before_sides_relax_J_per_m2, work_to_part_by_PET_MAD_J_per_m2, given_back_as_sides_relax_J_per_m2 and contact_angle_degrees that aren't known to be sound are left out."}, "run_times": ["search of a film's placings with PET-MAD (112 atoms): 107 s on 16 vCPUs (AMD EPYC).", "r²SCAN+rVV10 relaxation of a slab, 5 runs (40 to 112 atoms): 31 to 353 s each on 16 vCPUs (AMD EPYC, Intel Xeon).", "r²SCAN+rVV10 levels of a slab (112 atoms): 70 s on 16 vCPUs (AMD EPYC).", "r²SCAN+rVV10 relaxation of a metal's crystal and slab, 4 runs (8 atoms): 28 to 84 s each on 16 vCPUs (AMD EPYC, Intel Xeon)."]}